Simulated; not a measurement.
{"formula": "Na2LiAgSe2", "space_group": "Ibam", "property": "relaxed structure and formation energy", "method": {"name": "r²SCAN", "program": "dft", "known_error": "On compounds other than oxides and halides in our tests, it missed measured formation enthalpies by 0.06 eV per atom and volumes by 1.6% on average. Its competing phases and elements may have used any of our builds. Put on one zero, their energies agreed within 0.13 meV per atom in nine of ten, but about one magnetic run in fifty ended in another state."}, "notes": ["A learned potential took the relaxation's first steps, and DFT finished it. No distortion of lower symmetry was looked for, except any that an order of spins or orbitals brings, so the crystal may be unstable against one.", "The hull is built from a list of measured and predicted phases of these elements, in the same method. Most of those were relaxed by a learned potential and then loosely by DFT, which in a few left the potential's cell as it was.", "In our tests the cohesive energies of 22 transition metals missed by 0.4 eV per atom on average, and a compound carries its elements' errors in proportion.", "The formation energy is relative to bcc Na, bcc Li, fcc Ag and trigonal Se.", "Our list of phases has no other structure of this formula, so none was compared.", "r²SCAN puts Cu's and Ag's filled d levels too high, so such a compound's gap is typically 0.6 to 1.1 eV too narrow, and can close."], "values": {"formation_energy_eV_per_atom": -1.055, "energy_above_hull_meV_per_atom": 0, "cohesive_energy_eV_per_atom": 3.0, "band_gap_eV": 1.47, "gap_is_direct": true, "least_direct_gap_eV": 1.47, "density_g_per_cm3": 4.23, "volume_Å3_per_atom": 20.88, "magnetic_order": "none", "dimensions_of_bonding": 3, "is_polar": false, "nearest_neighbours_Å": {"Li–Se": 2.62, "Ag–Se": 2.76, "Na–Se": 2.94}, "neighbours": {"Na": "5 Se at 2.94 to 3.12 Å and 2 Ag at 3.18 Å", "Li": "4 Se at 2.62 Å, 2 Li at 2.97 Å and 2 Ag at 2.99 Å [LiSe₄ tetrahedron, angles 101 to 117°]", "Ag": "4 Se at 2.76 Å, 2 Ag at 2.97 Å, 2 Li at 2.99 Å and 4 Na at 3.18 Å [AgSe₄ tetrahedron, angles 106 to 115°]", "Se": "2 Li at 2.62 Å, 2 Ag at 2.76 Å and 5 Na at 2.94 to 3.12 Å"}, "shortest_distances_of_other_pairs_Å": {"Na–Li": 3.27, "Na–Na": 3.67}, "lowest_mixture_of_other_formulas": [{"formula": "NaAgSe", "space_group": "Pnma", "share_of_atoms": 0.5, "formation_energy_eV_per_atom": -0.749, "structure_is_from": "OQMD"}, {"formula": "NaLiSe", "space_group": "Pnma", "share_of_atoms": 0.5, "formation_energy_eV_per_atom": -1.359, "structure_is_from": "the Materials Project"}], "energy_above_that_mixture_meV_per_atom": -1}, "structure": {"cell": {"a": 5.99, "b": 14.08, "c": 5.941}, "sites": [["Na", "8j", 0.2333, 0.3265, 0], ["Li", "4a", 0, 0, 0.25], ["Ag", "4b", 0.5, 0, 0.25], ["Se", "8j", 0.2289, 0.1179, 0]], "relaxed_in": "r²SCAN", "before_relaxation": {"source": "a calculated one from the Alexandria database", "space_group": "Ibam", "cell": {"a": 6.013, "b": 14.182, "c": 6.016}, "sites": [["Na", "8j", 0.2327, 0.3267, 0], ["Li", "4a", 0, 0, 0.25], ["Ag", "4b", 0.5, 0, 0.25], ["Se", "8j", 0.2279, 0.1178, 0]]}}, "notes_on_the_results": {"notes": ["Through its 5 Se, Na shares edges with 8 Na, 2 Li and 2 Ag, and corners with 4 Na (Na–Se–Na 149 to 151°), 6 Li and 6 Ag. Through its 4 Se, Li shares edges with 4 Na, 2 Li and 2 Ag, and corners with 12 Na and 4 Ag. Through its 4 Se, Ag shares edges with 4 Na, 2 Li and 2 Ag, and corners with 12 Na and 4 Li.", "The relaxed crystal is itself among the listed phases, one from Alexandria.", "No moments survive from a start with parallel spins.", "The band gap is direct, at Γ."]}, "run_times": {"relaxation_and_ground_state": ["The learned potential PET-MAD, first guess at the structure, which DFT may not use (12 atoms): 10 s on 4 vCPUs (AMD EPYC).", "r²SCAN single point, 2 runs (12 atoms): 10 s (32 k-points, spin-polarised) and 12 s (147 k-points) on 4 vCPUs (AMD EPYC).", "r²SCAN relaxation (12 atoms, 32 k-points, 5 steps): 13 s on 4 vCPUs (AMD EPYC).", "r²SCAN single point with band energies, 2 runs (12 atoms, 36 k-points): 10 s (bands at 17 k-points) and 14 s (bands at 60 k-points) on 4 vCPUs (AMD EPYC).", "Together these used 4.6 vCPU-minutes."]}}